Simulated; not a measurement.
{"material": "amorphous SiO₂/largely crystalline HfO₂ with an oxide layer of 75% Mg and 25% B", "family": "dipole layers between amorphous silica and largely crystalline hafnia", "design": {"dopant": "Mg", "codopant": "B", "share": 25}, "added_cations_1e14_per_cm2": {"B": 1.81, "Mg": 5.44}, "method": "Learned potentials made this structure. NEP89 quenched the two films, and PET-MAD relaxed them, and then, with every mass set to 25 u, melted the middle of the stack at 5000 K, held it at 3200 K for 4.5 ps, cooled it to 1400 K in 9 ps and then to 100 K, and relaxed it. r²SCAN at 500 eV (PAW, Γ point, dipole correction) then relaxed it for up to 12 steps, towards 0.12 eV/Å. Atoms tagged 0 stayed where the potentials put them, and those tagged 2 moved as one body. The undoped stacks' and crystalline oxides' values were calculated beforehand in the DFT code, with the same PAW files. A threshold shift is the vacuum step of a blank, which is the same stack with a layer of HfO₂, less this stack's.", "check_against_measurements": "This method missed its check: for six elements, differences between mean shifts were 0.32 V off, where 0.25 was allowed and predicting no change gives 0.44. That supports a large change's direction, and not its size. The other quantities are unchecked.", "limits": "There is no silicon channel, gate metal or fixed charge, and the layer was put at the interface by hand. The potentials have no explicit long-range electrostatics. PET-MAD's energies favour large dipoles more than r²SCAN's do, so it probably exaggerates differences between layers. The slab's free faces can set its gap. The melt's height is fixed by an assumed volume for each oxide, which the added thickness mostly repeats.", "note": "This is one small glass. Its step scatters from glass to glass by 0.6 to 1.2 V, depending on the layer, so only the mean of many is a prediction. A state's shares are as the DFT code divides it among the atoms, and another division would give other shares.", "zero_of_the_shifts": "The blank only adds HfO₂ to HfO₂, which should shift nothing, yet its vacuum step lies 0.26 ± 0.05 V from that of the stack with no layer, for an unknown cause. So the zero of these shifts is unsure by about that much, and those from the blank were mostly more negative than the measured ones. This layer's mean shift is negative from the blank and positive from the stack with no layer, so the calculation doesn't show which way it moves a threshold.", "threshold_shift_of_all_cells_V": {"mean": -0.248, "standard_error": 0.075, "cells": 127, "mean_from_the_stack_with_no_layer": 0.017}, "r2SCAN": {"vacuum_step_hafnia_less_silica_eV": -2.374, "slab_gap_eV": 2.776, "highest_filled_state_shares": {"Si": 0.04, "O": 0.95, "Hf": 0.0, "Mg": 0.02, "B": 0.0}, "lowest_empty_state_shares": {"Si": 0.0, "O": 0.48, "Hf": 0.5, "Mg": 0.01, "B": 0.0}, "threshold_shift_V": 0.353, "largest_force_left_eV_per_angstrom": 0.072, "dopants": {"B": {"effective_coordination_number": 3.48, "oxygen_bond_angstrom": 1.43, "share_of_its_oxygens_on_Si": 0.14, "share_of_its_oxygens_on_Hf": 0.86}, "Mg": {"effective_coordination_number": 4.14, "oxygen_bond_angstrom": 2.027, "share_of_its_oxygens_on_Si": 0.52, "share_of_its_oxygens_on_Hf": 0.48}}, "Si_O_Si_bridges": 44, "oxygens_on_one_Si": 9, "O_O_bonds": 0}, "structure_from_the_learned_potentials": {"cell_angstrom": [10.5, 10.5, 28.0], "elements": "Si O O Si O O Si O O O O O O O O O O O Si Si O Si O O O O Si Si O O Si O O Si Si O Si O Si Si O O O O Si Si O O O O O O O Si Si O O O Si Si Si O O Si O O O Si O O O Si O Hf Hf O Hf O O O Hf O O Hf O O O O O O Hf Hf Hf O O O O Hf O Hf Hf O O Hf Hf O O Hf O Hf Hf O Hf O Hf O Hf O O O O O Hf O O Hf O O O Hf O O O O O O O O O O O Hf O Hf Mg O O B O O O O Mg Mg O O B O Mg Mg Mg", "tags": "11011001011100100110111101100100010001010000011110010010001101101000101011122212211221222112121122221112122112222112111122112212112121122122111211111111111111111", "positions_angstrom": [[4.421, 8.112, 10.155], [1.958, 8.771, 10.312], [6.627, 9.704, 5.369], [7.905, 9.863, 11.698], [8.918, 4.169, 12.647], [6.718, 4.893, 7.562], [4.509, 2.993, 8.276], [5.883, 2.914, 9.097], [7.6, 8.615, 7.66], [8.517, 0.85, 11.471], [6.342, 4.782, 12.605], [5.877, 7.667, 9.592], [5.556, 5.339, 5.225], [1.045, 4.351, 5.886], [4.276, 9.691, 9.762], [8.348, 3.036, 8.226], [1.243, 9.675, 5.5], [7.551, 4.4, 10.268], [9.495, 6.427, 10.376], [0.204, 8.68, 6.276], [3.5, 6.817, 9.694], [5.328, 8.769, 12.976], [2.304, 6.302, 15.928], [10.238, 7.857, 10.292], [4.457, 6.346, 7.345], [4.475, 9.542, 14.1], [2.409, 4.204, 12.009], [7.862, 9.688, 6.445], [9.864, 2.401, 6.189], [10.144, 5.093, 9.601], [4.021, 10.445, 8.385], [7.293, 3.114, 5.777], [2.915, 6.08, 5.252], [0.521, 3.737, 9.667], [3.371, 5.82, 8.408], [4.822, 3.277, 6.696], [7.117, 3.914, 8.806], [7.841, 9.183, 10.24], [1.555, 5.878, 6.142], [10.366, 4.836, 12.882], [3.652, 4.265, 8.825], [3.831, 10.454, 5.265], [1.917, 5.953, 7.723], [3.85, 1.557, 8.475], [6.113, 4.17, 6.224], [10.08, 1.096, 11.031], [8.304, 6.408, 11.688], [0.216, 6.006, 11.824], [4.334, 8.115, 11.806], [1.891, 1.73, 6.118], [5.171, 9.845, 7.403], [1.909, 4.025, 10.491], [8.015, 0.734, 6.934], [0.844, 2.901, 6.622], [7.663, 4.868, 11.805], [9.223, 9.119, 5.767], [2.683, 10.059, 7.55], [0.941, 3.118, 8.236], [0.592, 9.028, 9.523], [7.401, 8.052, 9.161], [2.395, 0.167, 6.063], [2.975, 5.662, 12.384], [6.39, 9.809, 12.317], [8.362, 2.306, 6.755], [10.492, 0.004, 9.912], [4.749, 7.971, 5.346], [0.517, 7.113, 5.884], [4.431, 6.442, 5.731], [8.322, 6.739, 9.221], [0.293, 8.938, 7.883], [10.216, 2.588, 10.464], [5.069, 9.499, 5.804], [0.022, 8.786, 16.892], [5.866, 1.975, 18.617], [8.921, 10.259, 17.433], [3.593, 9.018, 20.955], [4.711, 7.269, 21.244], [6.076, 0.266, 22.717], [2.489, 7.638, 18.414], [3.592, 5.523, 20.956], [4.708, 0.268, 21.242], [1.932, 3.334, 17.644], [6.041, 7.456, 13.612], [7.374, 9.012, 22.345], [3.593, 2.02, 20.954], [10.051, 7.622, 19.125], [8.844, 5.515, 20.956], [6.12, 2.012, 20.758], [8.518, 0.262, 22.767], [0.21, 5.374, 14.384], [9.119, 7.097, 17.461], [2.126, 9.016, 22.349], [0.991, 2.012, 18.721], [3.269, 3.77, 22.768], [6.876, 3.467, 17.502], [4.919, 3.712, 19.171], [8.518, 3.76, 22.766], [4.708, 3.771, 21.242], [8.523, 7.264, 22.773], [7.371, 2.011, 22.343], [3.784, 7.165, 17.073], [9.164, 0.878, 15.845], [4.647, 4.255, 14.531], [2.123, 2.018, 22.344], [0.545, 7.214, 15.179], [0.827, 3.769, 22.718], [8.845, 9.012, 20.955], [1.153, 9.007, 18.682], [3.386, 3.059, 12.669], [9.962, 7.264, 21.247], [9.958, 3.763, 21.243], [0.874, 9.007, 20.765], [7.373, 5.513, 22.345], [10.047, 0.288, 18.981], [5.916, 9.197, 18.514], [3.275, 7.271, 22.775], [3.838, 0.284, 15.454], [7.678, 8.622, 17.58], [5.002, 5.603, 16.929], [4.842, 0.264, 19.154], [6.122, 9.01, 20.761], [6.081, 7.264, 22.718], [1.278, 4.3, 16.087], [2.49, 3.259, 14.875], [6.077, 3.767, 22.716], [2.123, 5.519, 22.348], [9.92, 3.116, 16.052], [0.87, 2.012, 20.76], [7.904, 5.72, 18.165], [5.898, 3.074, 15.604], [6.121, 5.514, 20.76], [10.411, 5.641, 16.962], [0.871, 5.512, 20.762], [9.972, 3.304, 19.047], [7.26, 0.503, 18.265], [3.269, 0.27, 22.767], [8.843, 2.011, 20.952], [2.059, 0.41, 14.807], [0.832, 7.263, 22.723], [0.827, 0.268, 22.717], [9.032, 7.359, 15.289], [6.018, 5.307, 18.574], [1.961, 0.282, 18.211], [9.959, 0.263, 21.243], [8.965, 4.104, 17.634], [8.858, 9.131, 12.81], [0.488, 0.894, 12.377], [8.949, 2.228, 15.599], [5.194, 7.283, 18.923], [5.026, 1.66, 16.802], [7.748, 2.634, 15.079], [4.532, 1.934, 14.441], [1.694, 1.898, 13.537], [8.038, 7.472, 13.532], [4.613, 9.039, 16.883], [1.116, 8.127, 13.593], [3.761, 3.19, 14.112], [0.998, 3.675, 12.767], [4.862, 5.766, 13.182], [1.814, 7.338, 11.736], [0.177, 9.782, 13.337]]}, "structure_after_r2SCAN": {"cell_angstrom": [10.5, 10.5, 28.0], "elements": "Si O O Si O O Si O O O O O O O O O O O Si Si O Si O O O O Si Si O O Si O O Si Si O Si O Si Si O O O O Si Si O O O O O O O Si Si O O O Si Si Si O O Si O O O Si O O O Si O Hf Hf O Hf O O O Hf O O Hf O O O O O O Hf Hf Hf O O O O Hf O Hf Hf O O Hf Hf O O Hf O Hf Hf O Hf O Hf O Hf O O O O O Hf O O Hf O O O Hf O O O O O O O O O O O Hf O Hf Mg O O B O O O O Mg Mg O O B O Mg Mg Mg", "tags": "11011001011100100110111101100100010001010000011110010010001101101000101011122212211221222112121122221112122112222112111122112212112121122122111211111111111111111", "positions_angstrom": [[4.36, 8.099, 10.128], [1.849, 8.858, 10.354], [6.627, 9.704, 5.369], [7.773, 9.911, 11.687], [8.635, 4.172, 12.654], [6.718, 4.893, 7.562], [4.509, 2.993, 8.276], [5.886, 2.907, 9.091], [7.6, 8.615, 7.66], [8.341, 0.903, 11.397], [6.059, 4.877, 12.474], [5.8, 7.655, 9.537], [5.556, 5.339, 5.225], [1.045, 4.351, 5.886], [4.219, 9.681, 9.767], [8.348, 3.036, 8.226], [1.243, 9.675, 5.5], [7.502, 4.426, 10.26], [9.379, 6.42, 10.362], [0.204, 8.68, 6.276], [3.422, 6.83, 9.682], [5.174, 8.805, 12.947], [1.871, 6.234, 15.926], [10.191, 7.831, 10.295], [4.457, 6.346, 7.345], [4.22, 9.602, 13.972], [2.164, 4.287, 11.97], [7.862, 9.688, 6.445], [9.864, 2.401, 6.189], [10.031, 5.116, 9.528], [4.021, 10.445, 8.385], [7.293, 3.114, 5.777], [2.915, 6.08, 5.252], [0.404, 3.763, 9.608], [3.371, 5.82, 8.408], [4.822, 3.277, 6.696], [7.117, 3.914, 8.806], [7.723, 9.176, 10.259], [1.555, 5.878, 6.142], [10.09, 4.814, 12.846], [3.652, 4.265, 8.825], [3.831, 10.454, 5.265], [1.917, 5.953, 7.723], [3.85, 1.557, 8.475], [6.113, 4.17, 6.224], [9.908, 1.119, 10.951], [8.113, 6.451, 11.678], [-0.032, 5.979, 11.795], [4.278, 8.068, 11.771], [1.891, 1.73, 6.118], [5.171, 9.845, 7.403], [1.774, 4.113, 10.436], [8.015, 0.734, 6.934], [0.844, 2.901, 6.622], [7.441, 4.925, 11.778], [9.223, 9.119, 5.767], [2.683, 10.059, 7.55], [0.941, 3.118, 8.236], [0.499, 9.053, 9.518], [7.322, 8.067, 9.146], [2.395, 0.167, 6.063], [2.7, 5.742, 12.39], [6.259, 9.836, 12.325], [8.362, 2.306, 6.755], [10.311, 0.007, 9.851], [4.749, 7.971, 5.346], [0.517, 7.113, 5.884], [4.431, 6.442, 5.731], [8.235, 6.756, 9.218], [0.293, 8.938, 7.883], [10.095, 2.613, 10.402], [5.069, 9.499, 5.804], [-0.442, 8.734, 16.778], [5.352, 1.887, 18.51], [8.394, 10.162, 17.32], [3.027, 8.936, 20.831], [4.144, 7.188, 21.12], [5.509, 0.185, 22.592], [2.006, 7.631, 18.325], [3.026, 5.441, 20.832], [4.142, 0.186, 21.117], [1.474, 3.305, 17.641], [5.836, 7.519, 13.673], [6.808, 8.93, 22.221], [3.027, 1.938, 20.83], [9.509, 7.561, 18.998], [8.277, 5.434, 20.832], [5.554, 1.93, 20.634], [7.952, 0.18, 22.643], [-0.096, 5.334, 14.35], [8.628, 7.007, 17.31], [1.559, 8.935, 22.225], [0.437, 1.967, 18.593], [2.703, 3.688, 22.644], [6.405, 3.374, 17.452], [4.393, 3.622, 19.049], [7.952, 3.679, 22.642], [4.142, 3.689, 21.118], [7.957, 7.182, 22.649], [6.804, 1.93, 22.218], [3.346, 7.12, 17.032], [8.641, 0.836, 15.787], [4.364, 4.278, 14.439], [1.556, 1.937, 22.22], [0.174, 7.187, 15.135], [0.26, 3.687, 22.594], [8.279, 8.93, 20.831], [0.628, 8.955, 18.58], [3.113, 3.118, 12.614], [9.396, 7.182, 21.123], [9.392, 3.682, 21.118], [0.308, 8.925, 20.64], [6.807, 5.431, 22.221], [9.492, 0.197, 18.869], [5.433, 9.135, 18.412], [2.708, 7.189, 22.651], [3.496, 0.255, 15.334], [7.164, 8.53, 17.436], [4.509, 5.51, 16.842], [4.314, 0.18, 19.033], [5.555, 8.928, 20.636], [5.515, 7.182, 22.594], [0.912, 4.27, 16.043], [2.191, 3.274, 14.836], [5.51, 3.685, 22.592], [1.556, 5.437, 22.224], [9.59, 2.996, 16.012], [0.304, 1.93, 20.636], [7.389, 5.649, 17.983], [5.513, 3.051, 15.524], [5.555, 5.432, 20.636], [9.951, 5.556, 16.895], [0.305, 5.431, 20.638], [9.416, 3.247, 18.956], [6.742, 0.393, 18.192], [2.703, 0.188, 22.642], [8.276, 1.929, 20.828], [1.7, 0.37, 14.676], [0.265, 7.181, 22.599], [0.261, 0.187, 22.593], [8.66, 7.27, 15.189], [5.526, 5.206, 18.468], [1.426, 0.237, 18.162], [9.393, 0.181, 21.118], [8.519, 4.065, 17.492], [8.725, 9.202, 12.81], [0.3, 0.908, 12.297], [8.555, 2.194, 15.537], [4.676, 7.205, 18.81], [4.587, 1.579, 16.681], [7.395, 2.708, 15.026], [4.192, 1.935, 14.339], [1.468, 1.935, 13.412], [7.81, 7.53, 13.428], [4.146, 8.992, 16.758], [0.844, 8.095, 13.598], [3.452, 3.227, 14.038], [0.75, 3.699, 12.685], [4.611, 5.865, 13.108], [1.516, 7.382, 11.682], [0.082, 9.855, 13.374]]}, "run_times": ["melt and quench of 2 cells with the learned potential PET-MAD, 64 runs (161 atoms): 2,740 to 5,607 s each on 4 vCPUs (AMD EPYC, Intel Xeon).", "r²SCAN relaxation, 128 runs (161 atoms): 110 to 922 s each on 16 vCPUs (AMD EPYC, Intel Xeon).", "HSE06 single point, 4 runs (161 atoms): 529 to 701 s each on 16 vCPUs (AMD EPYC, Intel Xeon)."]}